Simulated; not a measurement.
{"formula": "C12H14O2", "space_group": "P-1", "property": "effective masses", "method": {"name": "r²SCAN+rVV10 without spin–orbit coupling or phonons, as the bare bands' conductivity masses, averaged over each edge's carriers at 300 K", "program": "The DFT code and BoltzTraP2 26.3.1"}, "notes": ["A carrier's mass is the harmonic mean over directions.", "The distance to the next band is the least at one k-point, among the states within 0.1 eV of the edge.", "Values are capped at 50 mₑ. A heavier mass is only rough, and the interpolation's noise can make it far too light.", "Coordinates of k are in the reciprocal axes of the conventional cell.", "The remaining notes are on the crystal's structure and ground state.", "In a crystal of molecules, the gap in r²SCAN+rVV10 was typically 35 to 45% narrower than by G₀W₀ in our tests."], "values": {"electron_mass_mₑ": 3.9, "electron_masses_by_direction_mₑ": {"at 19° from [110]": 1.5, "at 2° from [1−10]": 11, "at 2° from the normal to the ab plane": "over 50"}, "electron_density_of_states_mass_mₑ": 5.8, "effective_density_of_conduction_states_at_300_K_per_cm3": 3.5e+20, "conduction_bottom_at": "zone-boundary point k = (0, 0.5, −0.5)", "distance_to_the_next_conduction_band_eV": 0.08, "hole_mass_mₑ": 6.2, "hole_masses_by_direction_mₑ": {"at 28° from the normal to the bc plane": 3.0, "at 19° from [01−1]": 7.7, "at 9° from [1−1−1]": 48}, "hole_density_of_states_mass_mₑ": 6.7, "effective_density_of_valence_states_at_300_K_per_cm3": 4.3e+20, "valence_top_at": "zone-boundary point k = (0.5, −0.5, 0)", "distance_to_the_next_valence_band_eV": 0.06}, "structure": {"cell": {"a": 5.523, "b": 7.9, "c": 11.735, "alpha": 102.84, "beta": 101.51, "gamma": 98.99}, "sites": [["C", "2i", 0.0538, 0.0258, 0.3411], ["C", "2i", 0.0576, 0.2705, 0.0735], ["C", "2i", 0.0487, 0.2004, 0.3986], ["C", "2i", 0.1517, 0.7232, 0.6441], ["C", "2i", 0.1444, 0.0728, 0.7549], ["C", "2i", 0.1641, 0.6415, 0.9489], ["C", "2i", 0.3484, 0.8233, 0.7387], ["C", "2i", 0.3523, 0.0007, 0.7956], ["C", "2i", 0.3899, 0.7307, 0.044], ["C", "2i", 0.4288, 0.2336, 0.5507], ["C", "2i", 0.4249, 0.6253, 0.3372], ["C", "2i", 0.4295, 0.9009, 0.1091], ["H", "2i", -0.0321, 0.8063, 0.8612], ["H", "2i", 0.0793, 0.1821, -0.0077], ["H", "2i", 0.1512, 0.5868, 0.6006], ["H", "2i", 0.1386, 0.2085, 0.7969], ["H", "2i", 0.2105, 0.9666, 0.3713], ["H", "2i", 0.2283, 0.3737, 0.1126], ["H", "2i", 0.2644, 0.668, 0.2897], ["H", "2i", 0.2846, 0.9761, 0.09], ["H", "2i", 0.3481, 0.112, 0.5719], ["H", "2i", 0.3518, 0.5044, 0.3607], ["H", "2i", 0.5048, 0.7641, 0.7702], ["H", "2i", 0.4537, 0.4051, 0.7243], ["H", "2i", 0.4692, 0.3493, 0.9413], ["H", "2i", 0.4542, 0.7986, 0.5128], ["O", "2i", 0.1541, 0.4926, 0.885], ["O", "2i", 0.2258, 0.3052, 0.4952]], "relaxed_in": "r²SCAN+rVV10", "starting_structure": "a measured one from the Crystallography Open Database"}, "ground_state": {"method": "r²SCAN+rVV10", "program": "dft", "energy_above_hull_meV_per_atom": 168, "magnetic_order": "none"}, "notes_on_the_results": {"notes": ["Electrons, whose edge lies at the zone-boundary point k = (0, 0.5, −0.5): 1.49 mₑ at 19° from [110], 11.0 at 2° from [1−10] and 120 at 2° from the normal to the ab plane, with a harmonic mean of 3.89. Their density-of-states mass, with all bands and valleys, is 5.83 mₑ. At the edge's own wavevector, the next band lies 0.20 eV higher. Among the states within 0.1 eV of the edge, that vertical distance falls to about 0.08 eV.", "The remaining notes are on the crystal's structure and ground state.", "Its volume ends 9% smaller than in the measured structure from which it began. The calculation leaves out thermal and zero-point expansion."], "on_the_method": {"known_error": "We have no test on crystals of molecules or on bands as narrow as its electrons' and holes', whose masses depend strongly on the functional, and whose real carriers often hop as small polarons."}}, "run_times": {"this_property": ["r²SCAN+rVV10 single point with band energies, 5 runs (56 atoms, 24 k-points): from 14 s (bands at 61 k-points) to 64 s (bands at 320 k-points) on 16 vCPUs, summing to 3.1 min.", "BoltzTraP2, band interpolation and Boltzmann transport (56 atoms, 5 bands, 572 irreducible k-points): 4 s on 4 vCPUs (Intel Xeon).", "Together these used 50 vCPU-minutes."]}}